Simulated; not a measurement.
{"material": "amorphous Si₄₉C₄₀N₁₁ at 2.800 g/cm³", "nominal_atomic_percent": {"C": 40.0, "N": 11.0, "Si": 49.0}, "how_its_cells_were_made": "Learned potentials (NEPs) cooled 6 melts of about 100 atoms (starting temperature 3800 to 4300 K) at 9.1 to 560 K/ps, at the stated density. Of several coolings of each, the amorphous one of lowest energy was annealed by the learned potential PET-MAD. The amorphous ones were 1 from NEP89 and 5 from the NEP fitted to PBEsol. VASP, in r²SCAN+rVV10 without spin, then relaxed each glass's atoms at 0 K. Springs hindered gas molecules from forming while it was hot. The density is an input. So fast a quench leaves far more dangling bonds than a real film has, and the composition may really crystallise or unmix.", "cells": 6, "density": {"method": "It's an input.", "g_per_cm3": 2.8}, "pressure": {"method": "The static pressure at that density, in r²SCAN+rVV10 by our DFT code.", "known_error": "It was within 1.5 GPa of VASP's in 19 films. It depends on the quench, and isn't a prediction of a deposited film's stress.", "gpa": -8.6}, "thermal_conductivity": {"method": "Calculated by the harmonic theory of Allen and Feldman, in r²SCAN+rVV10 without spin, by our plane-wave PAW DFT code. That relaxed each cell's atoms again at its volume, to 0.003 eV/Å, and found its force constants by perturbation theory, at 500 eV and the k-point (¼, ¼, ¼). They were interpolated to 4×4×4 wavevectors, with the long-ranged forces of the Born charges. Those forces are left out in cells 2 and 6, where the filled and empty levels at that k-point, which may be a defect's, lie within 0.5 eV, and the levels there are smeared by 0.05 eV. A mode's diffusivity sums its couplings to the others by the heat flux, and we gave that sum's delta function a Gaussian's standard deviation of 1.7 to 1.8 meV, which is four spacings of the lower half of the modes. The modes have Bose–Einstein statistics, and the structure is frozen at every temperature. Anharmonicity, the long free paths of sound waves, any electrons' heat and a film's interfaces are left out.", "known_error": "It failed its check, and can read far too low. For 17 films of silicon nitride, silicon and carbon at room temperature, it gave a median 0.7 of the measured value, and 0.4 to 1.0 for eight in ten. It told them apart no better than one constant does. Hydrogenated silicon came out at a third of the measured value, and a bulk diamond-like carbon at under a tenth. Three carbon films read 0.8 to 1.5 at room temperature, and 0.4 to 0.9 at 100 K.", "numerical_tests": "In tests on ten networks' cells, more k-points moved the value at 300 K by 1% or less, and the Born charges' forces by up to 3%. Twice the atoms raised silicon's by 11%. VASP's force constants, with our own sum, agreed within about 1% in one cell.", "cautions": ["Some of these results are doubtful; see the notes after them."], "at_300_k_w_per_m_k": 1.42, "its_standard_error_over_the_cells": 0.04, "by_cell_at_300_k_w_per_m_k": {"1": 1.43, "2": 1.35, "3": 1.46, "4": 1.55, "5": 1.41, "6": 1.3}, "thermal_diffusivity_at_300_k_mm2_per_s": 0.684, "by_temperature_w_per_m_k": {"100 K": 0.552, "150 K": 0.887, "200 K": 1.13, "250 K": 1.3, "300 K": 1.42, "400 K": 1.56, "500 K": 1.65, "600 K": 1.7}, "notes_on_the_results": {"cautions": ["In every cell, halving or doubling the Gaussian changes the value at 300 K by 12 to 17%.", "In every cell, halving or doubling the Gaussian changes the value at 100 K by 25 to 34%."]}}, "minimum_thermal_conductivity": {"method": "Cahill and Pohl's formula, for comparison, with the speeds of sound from Voigt's averages of VASP's r²SCAN+rVV10 elastic constants. For those a learned potential proposed how the ions follow a strain.", "known_error": "For 17 films, the value at 300 K was a median 0.75 of the measured one, and 0.55 to 1.5 for eight in ten. It told them apart no better than one constant does.", "longitudinal_and_transverse_speeds_km_per_s": [10.3, 6.56], "at_300_k_w_per_m_k": 1.6, "at_high_temperature_w_per_m_k": 2.5}, "thermodynamics": {"method": "Our harmonic sums over the same r²SCAN+rVV10 modes of our DFT code, at constant volume.", "known_error": "They weren't checked against measurements. They leave out anharmonicity, expansion, the glass transition and the configurational entropy.", "heat_capacity_j_per_g_k": {"100 K": 0.158, "150 K": 0.328, "200 K": 0.489, "250 K": 0.627, "300 K": 0.74, "400 K": 0.899, "500 K": 0.998, "600 K": 1.06}, "vibrational_entropy_at_300_k_j_per_k_and_mole_of_atoms": 10.5, "zero_point_energy_mev_per_atom": 101.0}, "vibrations": {"method": "Our sums over the same harmonic r²SCAN+rVV10 modes and Allen–Feldman diffusivities of our DFT code, with the cells pooled. A participation ratio is 1 where all atoms share a mode's energy equally.", "known_error": "They weren't checked against measurements. In four cells of various glasses, VASP's wavenumbers agreed within about 5 cm⁻¹ (root mean square). So small a cell describes the lowest band poorly, and overstates a localised mode's participation ratio.", "columns": ["per cent of the modes", "their mean diffusivity in mm²/s", "per cent of the conductivity at 300 K", "their mean participation ratio at Γ", "per cent of the infrared intensity at Γ, by the Born charges of cells 1, 3, 4 and 5"], "by_wavenumber_per_cm": {"0 to 100": [0.5, 5.495, 6.9, 0.04, 0.2], "100 to 200": [5.1, 1.823, 21.7, 0.36, 0.4], "200 to 300": [13.5, 0.845, 24.7, 0.44, 1.0], "300 to 400": [16.4, 0.742, 23.8, 0.43, 1.9], "400 to 500": [11.8, 0.593, 11.9, 0.44, 4.3], "500 to 600": [11.7, 0.328, 5.5, 0.37, 8.7], "600 to 700": [11.3, 0.157, 2.1, 0.24, 22.9], "700 to 800": [12.3, 0.161, 1.8, 0.21, 34.6], "800 to 900": [10.4, 0.167, 1.3, 0.18, 16.3], "900 to 1000": [4.6, 0.106, 0.3, 0.08, 6.1], "1000 to 1100": [1.8, 0.035, 0.0, 0.03, 3.5], "1100 to 1200": [0.3, 0.007, 0.0, 0.02, 0.0], "1200 to 1300": [0.1, 0.0, 0.0, 0.02, 0.0], "1400 to 1500": [0.1, 0.0, 0.0, 0.02, 0.0], "1500 to 1600": [0.1, 0.0, 0.0, 0.02, 0.0], "1600 to 1700": [0.1, 0.0, 0.0, 0.02, 0.1]}}, "dielectric_response": {"method": "Perturbation theory in r²SCAN+rVV10 by our DFT code, on a shifted 2×2×2 mesh, with the ions' part from the harmonic modes at Γ. One soft mode can dominate that part in a cell, so these are medians over cells 1, 3, 4 and 5.", "known_error": "These weren't checked against measurements, and defect levels in a quenched cell's gap can inflate them. In 16 cells the electronic constant was a median 7% above that of a method in VASP, and the static one 11%.", "electronic_dielectric_constant": 7.16, "static_dielectric_constant": 12.5, "mean_born_charges_e": {"C": -2.59, "N": -2.95, "Si": 2.75}}, "run_times": ["r²SCAN+rVV10 relaxation, perturbation theory with a field and Allen–Feldman sums in our DFT code, 4 runs (97 to 103 atoms): 469 to 653 s each on 16 vCPUs (AMD EPYC).", "r²SCAN+rVV10 relaxation, perturbation theory and Allen–Feldman sums in our DFT code, 2 runs (101 to 103 atoms): 497 to 513 s each on 16 vCPUs (AMD EPYC)."]}